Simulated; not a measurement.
{"formula": "Al5C3N", "space_group": "P6_3mc", "property": "barrier to an ion's migration", "of": {"ion": "Al", "charge": 3, "mechanism": "interstitial", "path": "the easiest"}, "method": {"name": "r²SCAN in a supercell, on paths from nudged elastic bands in the learned potential PET-MAD", "program": "The DFT code, with UPET 0.3.1 and ASE 3.30 for the paths", "known_error": "For insulators' own interstitials we have compared only four barriers with measurements, and plain r²SCAN was 0.2 to 0.4 eV too low for F in three fluorites, and 0.06 for Ag in AgBr."}, "notes": ["The barrier is the least energy, above the lowest form of one isolated interstitial, at which the hops that were found join into an endless path. The energy to make the interstitial, its binding to other defects, and zero-point motion are left out.", "The supercell has 126 atoms and repeats every 8.7 Å, with the crystal's lattice held. The interstitial is made by adding Al³⁺, against a uniform background charge, so no polaron goes with it. A real interstitial may take a lower charge than that.", "The potential's own figures, the hops' lengths and the size corrections come from structures that the learned potential PET-MAD relaxed and DFT didn't. The potential was trained on r²SCAN, and has no notion of charge.", "Each energy has its own size correction, for the strain between the defect and its periodic copies, which the potential finds in a cell of 252 atoms. The nearest copies lie hardly farther off in the larger cell, so it shows only part of the strain. By a sum over point charges, the charge's interaction with its copies makes the barrier too high by about 1.7 eV divided by the static permittivity, which wasn't calculated.", "An element's sites are numbered in the order in which the structure lists them.", "The search follows a limited number of forms and hops, and can miss a lower path.", "Fixed settings of the search for hops, unless a run says otherwise: BFGS relaxes the defect's forms to 0.015 eV/Å or for 150 steps, whichever comes first. Each hop is first relaxed halfway along, in up to 5 of the roomiest ways past the atoms in between. Only hops that may bear on a barrier, and a few more, get a band, by one of those ways. Another way gets one only if its middle lies below that band's top, so a lower way can be missed. A band starts with 5 to 9 images between its ends, and has springs of 1 eV/Å² and the improved tangent. FIRE moves it to 0.3 eV/Å or for 25 steps, and then, with its top image climbing and looser limits for the others, to 0.04 eV/Å or for 80 steps. A band that passes a resting place is split there. A top image that hasn't settled is then moved on its own, by BFGS. A hop is given up if its ends relax to other places, if over 0.12 eV/Å is left on its top image, or if an atom jumps over 2.2 Å between images. In a larger cell BFGS relaxes each form and saddle to 0.01 eV/Å or for 110 steps, with a saddle kept from moving along its unstable mode, or along its band if none is found. It counts as lost there if its fastest atom's distance to one of its 4 nearest neighbours changes by over 0.3 Å. Any band still running 120 minutes into the search is stopped, and so is any relaxation at 180 minutes.", "Fixed settings of the denser bands in PET-MAD: up to 12 hops that still have no saddle, and may decide the easiest path or the barrier that was asked for, get such bands from two starts, and keep the lower. Those have 7 to 35 images between their ends, whatever number the run has set, and springs of 5 eV/Å². FIRE moves them whole for up to 250 steps, and only then do their top images climb, by BFGS. They are given up 220 minutes into the search, and in this potential the search's other two limits on time are 180 minutes longer than usual.", "Fixed settings of DFT's correction of a hop: it takes up to 10 quasi-Newton steps, which start from the potential's force constants and move no atom over 0.2 Å. They end once the next is predicted to change the energy by under 0.02 eV, or 0.06 after the last that is allowed, and that change is added. A saddle whose first forces reach 0.15 eV/Å (rms) is also tested by a step off it, if any step is left.", "The remaining notes are on the crystal's structure and ground state.", "A real form can lie above another if it is made at high pressure or temperature. DFT can also misrank two forms, as r²SCAN puts rutile above anatase, and hcp Co above bcc.", "The gap in r²SCAN is typically 20 to 30% too narrow, by our tests."], "caution": "The crystal's structure or ground state is in some doubt; see the notes after the results.", "values": {"barrier_eV": 0.76, "path_crosses_the_crystal": "in the ab plane", "hops_calculated_in_DFT": [{"between": "form A and form A", "atoms_move_by_Å": [2.34, 2.34], "saddle_above_the_lowest_form_eV": 0.76}], "neighbours_of_the_ion_that_moves_farthest": {"at_the_limiting_saddle": "3 C at 1.93 to 2.25 Å and 6 Al at 2.57 to 2.78 Å", "nearest_other_atom_there": "C at 2.70 Å", "nearest_C_there_had_they_not_moved": "1.85 to 2.27 Å", "nearest_C_when_it_is_on_its_lattice_site": "4 at 1.89 to 2.18 Å"}, "size_correction_in_the_barrier_eV": -0.01, "by_the_learned_potential_alone": {"barrier_eV": 0.75, "energies_along_the_limiting_hop_without_size_correction_eV": [0.0, 0.31, 0.72, 0.76, 0.68, 0.73, 0.7, 0.31, 0.0], "limiting_hop_bows_by_Å": 0.2}}, "structure": {"cell": {"a": 3.289, "c": 21.682}, "sites": [["Al", "2a", 0, 0, 0], ["Al", "2a", 0, 0, 0.1883], ["Al", "2b", "1/3", "2/3", 0.0846], ["Al", "2b", "1/3", "2/3", 0.3028], ["Al", "2b", "1/3", "2/3", 0.8946], ["C", "2a", 0, 0, 0.0985], ["C", "2a", 0, 0, 0.3455], ["C", "2b", "1/3", "2/3", 0.9817], ["N", "2b", "1/3", "2/3", 0.218]], "relaxed_in": "r²SCAN", "starting_structure": "a measured one from the Crystallography Open Database"}, "ground_state": {"method": "r²SCAN", "program": "dft", "energy_above_hull_meV_per_atom": 55, "magnetic_order": "none"}, "notes_on_the_results": {"notes": ["As the potential relaxes it, without DFT, the interstitial can rest in several forms. Form A is at (0.33, 0.67, 0.46), with 3 C at 1.88 Å and 6 Al at 2.38 to 2.52 Å. Form B, which is 0.15 eV higher, is a pair of Al atoms 2.41 Å apart, in place of one on a site of Al1. Form C, which is 0.19 eV higher, is at (0.67, 0.33, 0.13), with 3 C at 1.91 Å, 3 N at 2.69 Å and 6 Al at 2.39 to 2.50 Å.", "In the potential, and before any correction for the cell's size, the limiting hop has a resting place on the way, 0.08 eV below the saddle.", "On the potential's interstitial and saddle, r²SCAN found forces of 0.21 eV/Å (rms). Relaxing them in r²SCAN moved atoms by up to 0.20 Å. That took 1 step for the interstitial and 1 step for the saddle.", "Of 26 candidate hops, the potential has a finished band for 9. The search dropped 1 of the 26 beforehand, for lying over about 5 eV halfway or for sliding to another resting place. With no correction for the cell's size, it has the limiting hop's top at 0.76 eV. The lowest hops that this calculation left to the potential are one from form B to form B, in which 2 atoms move together, by 0.81 and 0.81 Å, with its top at 0.27 eV; one from form B to form B, of 2.70 Å along a, at 0.99 eV; one from form A to form B, in which 2 atoms move together, by 1.86 and 0.81 Å, at 1.06 eV. Those with no finished band include one from form B to form B, in which 4 atoms move, by 2.28, 2.28, 0.81 and 0.81 Å, whose roughly relaxed middle lies at 1.04 eV.", "No barrier is given for all three directions, since the search in the learned potential found no path in all three directions among the hops of up to 6.2 Å that it screened. It dropped 1 of those, for lying over about 5 eV halfway or for sliding to another resting place. Longer hops, and paths by way of any but the lowest few resting places, weren't tried.", "In the supercell the potential has 0.76 eV for the saddle that limits its own easiest path, and on the same structures, with no atom moved, a second potential, PET-OMat, has 0.70 eV.", "The remaining notes are on the crystal's structure and ground state.", "Another structure of this formula, one from the Materials Project in space group P6_3/mmc, lies 9 meV per atom below the crystal."]}, "run_times": {"this_property": ["The learned potential PET-MAD, relaxations and nudged elastic bands for an interstitial's hops, then single points of the smaller cell in PET-OMat (127 atoms, at least 9 paths, minima and saddles relaxed again with 253 atoms): 26 min on 16 vCPUs (AMD EPYC).", "The learned potential PET-MAD, finite-difference Hessian to precondition DFT's steps, 2 runs (127 atoms): 4.5 to 4.7 min each on 4 vCPUs (AMD EPYC).", "r²SCAN single point, 5 runs (127 atoms, 1 k-point, charged cell): 6 to 18 s each on 16 vCPUs, summing to 52 s.", "Together these used 7.7 vCPU-hours."]}}